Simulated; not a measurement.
{"material": "amorphous SiO₂/largely crystalline HfO₂ with an oxide layer of 50% Hg and 50% Ta", "family": "dipole layers between amorphous silica and largely crystalline hafnia", "design": {"dopant": "Hg", "codopant": "Ta", "share": 50}, "added_cations_1e14_per_cm2": {"Hg": 3.63, "Ta": 3.63}, "method": "Learned potentials made this structure. NEP89 quenched the two films, and PET-MAD relaxed them, and then, with every mass set to 25 u, melted the middle of the stack at 5000 K, held it at 3200 K for 4.5 ps, cooled it to 1400 K in 9 ps and then to 100 K, and relaxed it. r²SCAN at 500 eV (PAW, Γ point, dipole correction) then relaxed it for up to 12 steps, towards 0.12 eV/Å. Atoms tagged 0 stayed where the potentials put them, and those tagged 2 moved as one body. The undoped stacks' and crystalline oxides' values were calculated beforehand in the DFT code, with the same PAW files. A threshold shift is the vacuum step of a blank, which is the same stack with a layer of HfO₂, less this stack's.", "check_against_measurements": "This method missed its check: for six elements, differences between mean shifts were 0.32 V off, where 0.25 was allowed and predicting no change gives 0.44. That supports a large change's direction, and not its size. The other quantities are unchecked. No measured shift was compared for Hg.", "limits": "There is no silicon channel, gate metal or fixed charge, and the layer was put at the interface by hand. The potentials have no explicit long-range electrostatics. PET-MAD's energies favour large dipoles more than r²SCAN's do, so it probably exaggerates differences between layers. The slab's free faces can set its gap. The melt's height is fixed by an assumed volume for each oxide, which the added thickness mostly repeats.", "note": "This is one small glass. Its step scatters from glass to glass by 0.6 to 1.2 V, depending on the layer, so only the mean of many is a prediction. A state's shares are as the DFT code divides it among the atoms, and another division would give other shares.", "zero_of_the_shifts": "The blank only adds HfO₂ to HfO₂, which should shift nothing, yet its vacuum step lies 0.26 ± 0.05 V from that of the stack with no layer, for an unknown cause. So the zero of these shifts is unsure by about that much, and those from the blank were mostly more negative than the measured ones.", "r2SCAN": {"vacuum_step_hafnia_less_silica_eV": -1.428, "slab_gap_eV": 2.544, "highest_filled_state_shares": {"Si": 0.0, "O": 0.95, "Hf": 0.05, "Hg": 0.0, "Ta": 0.0}, "lowest_empty_state_shares": {"Si": 0.01, "O": 0.48, "Hf": 0.04, "Hg": 0.42, "Ta": 0.06}, "threshold_shift_V": -0.547, "largest_force_left_eV_per_angstrom": 0.096, "dopants": {"Hg": {"effective_coordination_number": 2.34, "oxygen_bond_angstrom": 2.059, "share_of_its_oxygens_on_Si": 0.5, "share_of_its_oxygens_on_Hf": 0.25}, "Ta": {"effective_coordination_number": 4.68, "oxygen_bond_angstrom": 1.917, "share_of_its_oxygens_on_Si": 0.26, "share_of_its_oxygens_on_Hf": 0.74}}, "Si_O_Si_bridges": 43, "oxygens_on_one_Si": 10, "O_O_bonds": 0}, "structure_from_the_learned_potentials": {"cell_angstrom": [10.5, 10.5, 30.0], "elements": "Si Si O O O Si O Si Si O O Si O O Si O O O O O O Si O O Si Si Si Si O O O Si O O O O Si O Si O O O O O Si O O O Si O O Si O Si O O Si O O O Si O Si O O O O O Si O Si O O O O Hf O Hf O Hf O O Hf O Hf Hf O O Hf O O O Hf O Hf O Hf O O O Hf O Hf O Hf Hf O Hf O O O O O O O O O O O O Hf O O O O Hf Hf O O Hf O O O Hf Hf Hf O Hf O O Hf O O O O O Hg Hg O Ta O Hg O O O O Hg Ta O Ta O Ta O O O O", "tags": "0110110001000111101101101011110110011101111111001001001110100000110001002121111122221222211212122111112211122121112121212212121212222122211122111111111111111111111111", "positions_angstrom": [[5.265, 9.789, 6.449], [7.584, 5.74, 9.519], [0.963, 6.459, 12.959], [4.364, 3.748, 6.854], [8.599, 5.079, 10.626], [1.36, 4.891, 12.796], [2.082, 4.79, 7.504], [4.171, 7.804, 8.462], [0.012, 1.104, 7.176], [4.454, 10.092, 11.74], [4.382, 6.175, 8.181], [0.307, 8.926, 6.184], [2.952, 1.602, 7.659], [5.853, 6.969, 20.312], [9.092, 9.127, 11.348], [8.18, 0.252, 14.152], [7.464, 6.292, 13.075], [5.263, 8.869, 7.826], [9.515, 2.548, 10.334], [8.783, 0.197, 11.09], [6.665, 4.502, 8.974], [4.138, 8.509, 11.538], [1.82, 2.942, 9.379], [0.81, 10.486, 6.287], [8.444, 1.759, 11.223], [8.231, 9.89, 6.421], [1.241, 8.043, 12.769], [6.806, 7.262, 12.005], [2.915, 4.685, 12.403], [10.15, 1.807, 15.06], [0.596, 0.721, 8.674], [8.709, 1.803, 14.284], [1.031, 4.073, 14.168], [3.448, 6.298, 5.813], [4.139, 8.991, 5.523], [7.757, 8.581, 12.056], [3.297, 0.757, 11.757], [6.99, 2.323, 10.759], [2.056, 1.378, 8.992], [2.61, 8.223, 11.971], [9.358, 8.314, 9.98], [0.279, 7.132, 18.639], [6.744, 6.775, 10.44], [5.222, 3.901, 13.456], [9.876, 4.112, 10.451], [3.895, 2.224, 11.874], [1.498, 8.148, 5.393], [10.365, 4.466, 8.98], [8.252, 9.71, 15.394], [6.758, 9.815, 5.762], [2.825, 8.132, 7.604], [6.02, 3.322, 9.89], [8.307, 6.558, 8.273], [2.994, 7.885, 5.996], [4.133, 8.077, 10.005], [2.595, 0.592, 10.293], [4.256, 3.768, 12.204], [8.932, 0.849, 6.812], [10.45, 8.85, 12.223], [9.318, 9.075, 5.495], [3.603, 5.219, 7.074], [0.397, 2.699, 7.065], [4.455, 2.186, 7.46], [5.073, 0.924, 6.623], [5.045, 4.185, 10.848], [0.421, 4.326, 11.632], [5.297, 2.321, 8.859], [10.45, 8.149, 7.602], [1.056, 3.74, 8.174], [5.26, 7.69, 12.356], [9.045, 8.014, 8.432], [8.076, 9.159, 7.854], [1.997, 5.668, 24.547], [5.281, 10.308, 15.934], [8.993, 5.667, 24.544], [7.658, 6.806, 16.681], [7.752, 2.847, 15.092], [3.872, 6.054, 20.488], [9.012, 4.637, 21.05], [10.09, 0.656, 17.16], [8.986, 2.858, 24.603], [1.992, 0.417, 24.553], [0.244, 1.709, 24.181], [0.248, 0.455, 22.598], [0.182, 5.556, 17.259], [8.999, 9.546, 23.084], [8.998, 0.418, 24.555], [0.243, 3.182, 22.795], [3.745, 6.957, 24.18], [6.166, 2.456, 17.197], [8.577, 7.018, 20.369], [5.494, 8.107, 24.607], [7.159, 5.297, 20.394], [5.49, 0.417, 24.54], [1.726, 8.462, 19.236], [7.253, 0.45, 22.597], [1.996, 4.295, 23.076], [3.555, 4.892, 18.85], [2.125, 4.489, 20.991], [1.414, 3.874, 17.028], [7.486, 1.284, 20.666], [7.071, 0.12, 19.062], [8.99, 4.292, 23.078], [7.231, 5.704, 22.597], [10.412, 6.068, 20.536], [4.112, 0.565, 20.483], [9.695, 7.109, 16.244], [5.488, 4.297, 23.08], [1.997, 2.859, 24.604], [5.496, 9.605, 20.948], [1.995, 8.109, 24.605], [1.414, 1.24, 16.718], [2.13, 1.798, 19.987], [3.287, 2.696, 15.27], [7.249, 8.428, 22.795], [9.237, 2.357, 17.732], [5.49, 5.665, 24.558], [8.697, 9.794, 20.955], [3.733, 0.448, 22.592], [9.889, 9.586, 15.784], [5.496, 9.539, 23.076], [5.487, 2.857, 24.604], [1.832, 7.009, 20.666], [3.746, 8.424, 22.787], [7.516, 8.32, 15.318], [3.74, 1.708, 24.173], [2.062, 3.68, 19.233], [3.742, 3.172, 22.779], [5.362, 4.609, 20.999], [7.244, 6.957, 24.181], [0.248, 8.428, 22.785], [0.249, 5.705, 22.592], [7.237, 3.177, 22.785], [0.419, 0.761, 20.537], [0.248, 6.961, 24.175], [1.996, 9.545, 23.078], [3.749, 5.701, 22.596], [7.212, 8.553, 20.054], [5.499, 1.818, 20.768], [7.133, 5.318, 18.301], [7.24, 1.711, 24.176], [9.0, 8.107, 24.607], [0.276, 4.645, 19.101], [7.418, 3.185, 19.525], [7.908, 0.173, 16.682], [2.041, 9.778, 20.819], [4.59, 4.358, 15.534], [3.831, 0.132, 14.574], [5.76, 6.09, 16.013], [7.734, 3.494, 17.712], [8.728, 2.291, 12.742], [4.589, 7.011, 17.416], [2.44, 0.506, 13.13], [4.437, 0.39, 18.488], [0.165, 10.211, 18.852], [8.846, 4.853, 16.697], [7.493, 4.496, 13.877], [0.857, 8.132, 15.93], [1.844, 8.996, 17.193], [5.998, 0.59, 17.464], [1.657, 6.445, 16.191], [1.464, 2.745, 15.535], [7.276, 8.076, 18.098], [9.385, 1.896, 20.604], [3.593, 7.722, 19.006], [1.553, 8.605, 14.271]]}, "structure_after_r2SCAN": {"cell_angstrom": [10.5, 10.5, 30.0], "elements": "Si Si O O O Si O Si Si O O Si O O Si O O O O O O Si O O Si Si Si Si O O O Si O O O O Si O Si O O O O O Si O O O Si O O Si O Si O O Si O O O Si O Si O O O O O Si O Si O O O O Hf O Hf O Hf O O Hf O Hf Hf O O Hf O O O Hf O Hf O Hf O O O Hf O Hf O Hf Hf O Hf O O O O O O O O O O O O Hf O O O O Hf Hf O O Hf O O O Hf Hf Hf O Hf O O Hf O O O O O Hg Hg O Ta O Hg O O O O Hg Ta O Ta O Ta O O O O", "tags": "0110110001000111101101101011110110011101111111001001001110100000110001002121111122221222211212122111112211122121112121212212121212222122211122111111111111111111111111", "positions_angstrom": [[5.265, 9.789, 6.449], [7.558, 5.758, 9.506], [0.863, 6.408, 13.014], [4.364, 3.748, 6.854], [8.573, 5.112, 10.61], [1.217, 4.83, 12.846], [2.082, 4.79, 7.504], [4.171, 7.804, 8.462], [0.012, 1.104, 7.176], [4.362, 10.039, 11.808], [4.382, 6.175, 8.181], [0.307, 8.926, 6.184], [2.952, 1.602, 7.659], [5.185, 7.009, 20.448], [9.015, 9.114, 11.342], [7.736, 0.284, 14.256], [7.398, 6.307, 13.037], [5.263, 8.869, 7.826], [9.427, 2.547, 10.324], [8.724, 0.184, 11.07], [6.665, 4.502, 8.974], [4.021, 8.466, 11.568], [1.814, 2.94, 9.38], [0.81, 10.486, 6.287], [8.377, 1.745, 11.232], [8.231, 9.89, 6.421], [1.11, 8.003, 12.855], [6.716, 7.266, 11.972], [2.757, 4.593, 12.409], [9.771, 1.818, 15.185], [0.596, 0.721, 8.674], [8.377, 1.796, 14.309], [0.841, 4.038, 14.221], [3.448, 6.298, 5.813], [4.139, 8.991, 5.523], [7.652, 8.595, 12.02], [3.237, 0.727, 11.787], [6.927, 2.335, 10.789], [2.056, 1.378, 8.992], [2.524, 8.186, 12.119], [9.323, 8.301, 9.984], [-0.394, 7.147, 18.843], [6.68, 6.781, 10.403], [5.025, 4.002, 13.543], [9.816, 4.104, 10.433], [3.88, 2.167, 12.013], [1.498, 8.148, 5.393], [10.365, 4.466, 8.98], [7.73, 9.762, 15.521], [6.758, 9.815, 5.762], [2.825, 8.132, 7.604], [5.984, 3.336, 9.901], [8.307, 6.558, 8.273], [2.994, 7.885, 5.996], [3.995, 8.089, 10.009], [2.612, 0.612, 10.29], [4.147, 3.747, 12.241], [8.932, 0.849, 6.812], [10.347, 8.804, 12.237], [9.318, 9.075, 5.495], [3.603, 5.219, 7.074], [0.397, 2.699, 7.065], [4.455, 2.186, 7.46], [5.073, 0.924, 6.623], [4.972, 4.14, 10.886], [0.3, 4.275, 11.665], [5.297, 2.321, 8.859], [10.45, 8.149, 7.602], [1.056, 3.74, 8.174], [5.161, 7.62, 12.331], [9.045, 8.014, 8.432], [8.076, 9.159, 7.854], [1.314, 5.701, 24.726], [4.72, 10.213, 16.159], [8.309, 5.701, 24.723], [7.081, 6.862, 16.832], [7.384, 2.865, 15.01], [3.207, 6.091, 20.656], [8.345, 4.658, 21.216], [9.587, 0.684, 17.288], [8.302, 2.891, 24.782], [1.308, 0.45, 24.732], [-0.44, 1.742, 24.36], [-0.436, 0.489, 22.777], [-0.401, 5.614, 17.411], [8.316, 9.58, 23.263], [8.314, 0.452, 24.734], [-0.44, 3.215, 22.974], [3.061, 6.99, 24.358], [5.708, 2.492, 17.246], [7.92, 7.049, 20.564], [4.811, 8.14, 24.786], [6.496, 5.334, 20.574], [4.807, 0.45, 24.719], [1.056, 8.48, 19.407], [6.569, 0.483, 22.776], [1.312, 4.328, 23.255], [2.892, 4.916, 19.047], [1.404, 4.512, 21.157], [0.866, 3.96, 17.15], [6.815, 1.282, 20.847], [6.44, 0.131, 19.203], [8.307, 4.326, 23.257], [6.547, 5.737, 22.776], [9.762, 6.059, 20.702], [3.462, 0.631, 20.646], [9.156, 7.149, 16.361], [4.804, 4.33, 23.259], [1.314, 2.892, 24.783], [4.837, 9.665, 21.106], [1.311, 8.143, 24.784], [0.918, 1.336, 16.987], [1.464, 1.823, 20.184], [2.886, 2.623, 15.511], [6.566, 8.461, 22.974], [8.7, 2.369, 17.903], [4.807, 5.698, 24.737], [8.016, 9.828, 21.132], [3.049, 0.481, 22.771], [9.374, 9.631, 15.885], [4.812, 9.572, 23.255], [4.804, 2.891, 24.783], [1.181, 7.045, 20.847], [3.062, 8.457, 22.966], [6.988, 8.367, 15.448], [3.056, 1.741, 24.352], [1.406, 3.695, 19.402], [3.058, 3.205, 22.958], [4.691, 4.655, 21.172], [6.561, 6.99, 24.36], [-0.436, 8.461, 22.964], [-0.434, 5.738, 22.771], [6.554, 3.211, 22.964], [-0.255, 0.781, 20.714], [-0.436, 6.994, 24.354], [1.313, 9.578, 23.257], [3.066, 5.734, 22.774], [6.566, 8.567, 20.206], [4.839, 1.862, 21.003], [6.579, 5.351, 18.497], [6.557, 1.744, 24.354], [8.316, 8.14, 24.786], [-0.375, 4.656, 19.234], [6.765, 3.175, 19.702], [7.375, 0.215, 16.81], [1.349, 9.796, 21.001], [4.227, 4.3, 15.567], [3.442, 0.108, 14.659], [5.197, 6.136, 16.182], [7.202, 3.523, 17.931], [8.635, 2.207, 12.768], [3.956, 6.997, 17.562], [2.246, 0.458, 13.06], [3.866, 0.598, 18.641], [-0.48, 10.244, 19.015], [8.253, 4.902, 16.861], [7.331, 4.555, 13.899], [0.323, 8.163, 15.998], [1.168, 9.04, 17.345], [5.431, 0.639, 17.605], [1.108, 6.497, 16.384], [1.055, 2.777, 15.717], [6.68, 8.11, 18.249], [8.706, 1.908, 20.831], [2.91, 7.722, 19.124], [1.224, 8.565, 14.391]]}, "run_times": ["melt and quench of 2 cells with the learned potential PET-MAD, 64 runs (166 atoms): 2,967 to 5,848 s each on 4 vCPUs (AMD EPYC, Intel Xeon).", "r²SCAN relaxation, 120 runs (166 atoms): 178 to 1,209 s each on 16 vCPUs (AMD EPYC, Intel Xeon).", "HSE06 single point, 3 runs (166 atoms): 631 to 930 s each on 16 vCPUs (AMD EPYC, Intel Xeon)."]}